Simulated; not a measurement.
{"formula": "Li2ZnGe", "space_group": "F-43m", "property": "relaxed structure and ground state", "method": {"name": "vdW-DF2", "program": "VASP 6.6.1", "in_general": "The crystal is relaxed with density functional theory in VASP, a plane-wave PAW code, using vdW-DF2, a nonlocal van der Waals functional, with spin. DFT starts from a learned potential's guess (PET-MAD or PET-OMat) where that lies near the starting structure, and from the starting structure too where the guess goes far. A few collinear magnetic orders are tried wherever a moment survives, and the relaxation keeps the starting symmetry unless such an order lowers it. All this is at 0 K, for perfectly ordered crystals, without zero-point energy, spin–orbit coupling or a Hubbard U. VASP gives the energies, forces and stresses, and our own optimiser moves the atoms and the cell, with the stress corrected for the finite cutoff."}, "structure": {"cell": {"a": 6.363}, "sites": [["Li", "4a", 0, 0, 0], ["Li", "4c", 0.25, 0.25, 0.25], ["Zn", "4b", 0.5, 0.5, 0.5], ["Ge", "4d", 0.75, 0.75, 0.75]], "relaxed_in": "vdW-DF2", "starting_structure": "a measured one from the Crystallography Open Database", "before_relaxation": {"space_group": "F-43m", "cell": {"a": 6.114}, "sites": [["Li", "4a", 0, 0, 0], ["Li", "4c", 0.25, 0.25, 0.25], ["Zn", "4b", 0.5, 0.5, 0.5], ["Ge", "4d", 0.75, 0.75, 0.75]]}}, "values": {"volume_Å3_per_atom": 16.1, "density_g_per_cm3": 3.92, "formation_energy_eV_per_atom": -0.311, "band_gap_eV": 0.0, "magnetic_order": "none"}, "measured": ["Measured at an unlisted temperature: a = 6.114 Å (Solid State Sciences 8, 208, 2006; COD 1528672). The relaxed volume is 12.7% larger."], "notes_on_the_results": {"notes": ["Relaxed Li₂ZnGe: space group F-43m, 4 atoms in the primitive cell, 16.10 Å³ per atom, 3.92 g/cm³", "Neighbours: Li1 has 4 Li at 2.76 Å, 4 Ge at 2.76 Å and 6 Zn at 3.18 Å. Li2 has 4 Zn at 2.76 Å, 4 Li at 2.76 Å and 6 Ge at 3.18 Å. Zn has 10 Li (4 at 2.76 and 6 at 3.18 Å) and 4 Ge at 2.76 Å. Ge has 10 Li (4 at 2.76 and 6 at 3.18 Å) and 4 Zn at 2.76 Å.", "Formation energy: −0.311 eV per atom, from bcc Li (space group Im-3m), hcp Zn (space group P6_3/mmc) and Ge (space group Fd-3m).", "Magnetism: no moments survive from a start with parallel spins.", "Band gap (vdW-DF2): none, as the valence and conduction bands overlap, by at least 0.30 eV. The density of states at the Fermi level, averaged over about 0.1 eV, is 0.05 per eV per atom."]}, "run_times": {"this_calculation": ["VASP, vdW-DF2 single point (4 atoms, 4×4×4 k-mesh, spin-polarised, light settings): 19 s on 16 vCPUs (AMD EPYC).", "The learned potential PET-OMat, finite-difference Hessian to precondition DFT's relaxation, 2 runs (4 atoms): 9 s each on 4 vCPUs (AMD EPYC).", "VASP, vdW-DF2 relaxation, 2 runs (4 atoms, 3 steps): 36 s (7×7×7 k-mesh) and 1.8 min (12×12×12 k-mesh) on 16 vCPUs.", "VASP, vdW-DF2 single point with band energies (4 atoms, 9×9×9 k-mesh, bands at 266 k-points): 42 s on 16 vCPUs (AMD EPYC).", "Together these used 56 vCPU-minutes."]}}